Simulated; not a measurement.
{"formula": "BaCoF4", "space_group": "Cmc2_1", "property": "the electronic and static permittivities, Born charges and optical vibrations at Γ", "method": {"name": "the dielectric response, starting from the crystal as relaxed in HSEsol", "program": "Our DFT code for the ground state", "in_general": "Perturbation theory gives the electronic permittivity and, except in most magnets, the Born charges. Where it can't take the ground state's functional, another stands in. Harmonic vibrations give the ions' part. Against measurements, r²SCAN's electronic permittivity was typically 5% off (HSE06's 2%), at worst 31% high or 66% low, and the top frequency 3%. Across 120 crystals, r²SCAN's static permittivity was typically 4% off below 20, and 21% above. Our DFT code gives the electrons' response and force constants. A repeat uses VASP. Our own scripts take slopes where runs give only forces or Berry phases, impose symmetry and sum rules, find the modes, and apply Gonze and Lee's formulas."}, "structure": {"cell": {"a": 4.135, "b": 14.525, "c": 5.827}, "sites": [["Ba", "4a", 0, 0.1481, 0], ["Co", "4a", 0, 0.4133, 0.0464], ["F", "4a", 0, 0.0785, 0.5574], ["F", "4a", 0, 0.3001, 0.2404], ["F", "4a", 0, 0.336, 0.7681], ["F", "4a", 0, 0.4701, 0.3673]], "relaxed_in": "HSEsol", "starting_structure": "a measured one from the Crystallography Open Database"}, "values": {"electronic_permittivity": null, "static_permittivity": null, "refractive_index": null, "birefringence": null, "lowest_optical_vibration_at_Γ_in_cm⁻¹": null, "highest_vibration_at_Γ_without_the_longitudinal_shift_in_cm⁻¹": null, "highest_vibration_at_Γ_with_the_longitudinal_shift_in_cm⁻¹": null}, "notes_on_the_results": {"notes": ["Permittivity: no result. Its electrons found their state only from a start with a U, so the response's own runs could settle in another."]}}